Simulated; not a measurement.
{"formula": "Ac2CuPdO6", "space_group": "P2_1/c", "property": "Bader charges", "method": {"name": "r²SCAN+U (U = 3 eV on Cu), with Bader's analysis of the density", "program": "our DFT code", "known_error": "In our tests on over 100 crystals, our DFT code's and VASP's mean charges of an element differed by 0.01 e in the median, and by about 0.3 e at most, in perchlorates, where our DFT code's match a calculation with all the electrons."}, "notes": ["A Bader charge is not an oxidation state: in a salt it's usually smaller, and in an alloy it also counts how the atoms share the space.", "Our own script averages the atoms' charges, and gives any maximum of the density on a bond between two like atoms of a non-metal or metalloid to those atoms.", "The values leave out spin–orbit coupling.", "The remaining notes are on the crystal's structure and ground state.", "In our tests on ten oxides and oxychlorides of divalent Cu, the gap in r²SCAN with a U missed measured ones by 0.4 eV on average, and was from 1.0 too narrow to 0.4 too wide.", "r²SCAN+U can choose the wrong magnetic order, or give one to a crystal that really has none.", "Where Cu is beyond divalent, the gap and the moments can be false: r²SCAN with a U gave both to LaCuO₃, whose films are paramagnetic metals (Wang et al., arXiv:2504.07369, 2025)."], "values": {"mean_charges_e": {"Cu": 1.26, "Pd": 1.4, "Ac": 2.29, "O": -1.21}, "mean_basin_volumes_Å3": {"Cu": 8.3, "Pd": 10.6, "Ac": 20.0, "O": 11.7}}, "structure": {"cell": {"a": 5.568, "b": 5.543, "c": 10.011, "beta": 123.26}, "sites": [["Cu", "2a", 0, 0, 0], ["Pd", "2d", 0.5, 0, 0.5], ["Ac", "4e", 0.2427, 0.0258, 0.7493], ["O", "4e", 0.1813, 0.2177, 0.4677], ["O", "4e", 0.2504, 0.7132, 0.4691], ["O", "4e", 0.314, -0.0011, 0.2619]], "relaxed_in": "r²SCAN+U (U = 3 eV on Cu)", "starting_structure": "a calculated one from the Alexandria database"}, "ground_state": {"method": "r²SCAN+U", "program": "our DFT code", "energy_above_hull_meV_per_atom": 0, "magnetic_order": "antiferromagnetic"}, "run_times": {"this_property": ["Our DFT code, r²SCAN+U single point with Bader charges (40 atoms, 80 k-points, spin-polarised): 80 s on 16 vCPUs (Intel Xeon)."]}}